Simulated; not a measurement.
{"formula": "Cr(O2)F4", "space_group": "P-1", "property": "electric field gradients and quadrupole couplings", "method": {"name": "r²SCAN+rVV10", "program": "dft", "known_error": "In our tests on 74 crystals, none a known magnet or with a U, 83 quadrupole couplings lay typically 10% from the measured ones, but small ones can be far off, and in four salts with nearly degenerate d orbitals Fe's Mössbauer splittings were mostly 1.6 to 3 times too large."}, "notes": ["The gradients are for atoms at rest. Vzz is the tensor's principal value of largest size. A coupling is the size of eQVzz/h, for the isotope's tabulated quadrupole moment Q (Stone, IAEA, INDC(NDS)-0833, 2021). A site's number counts its element's sites in the structure's order.", "The gradients are those of the magnetic state, whose order, uneven filling of the orbitals or slight distortion can give a site a gradient or an asymmetry that the structure's symmetry forbids. Where it makes a site's atoms differ, the largest is given. An NQR line leaves out the hyperfine field of that order, which would split it.", "The remaining notes are on the crystal's structure and ground state.", "Without a U, the gap in r²SCAN+rVV10 of a compound with moments on an open d shell can be several times too narrow.", "r²SCAN+rVV10 can choose the wrong magnetic order, or give one to a crystal that really has none."], "caution": "The crystal's structure or ground state is in some doubt; see the notes after the results.", "values": {"sites": {"Cr": {"Vzz_1e21_V_per_m2": 11.9, "asymmetry": 0.54, "isotope": "53Cr", "quadrupole_coupling_size_MHz": 43.2, "highest_NQR_line_MHz": 22.6}, "O": {"Vzz_1e21_V_per_m2": 12.9, "asymmetry": 0.3, "Vzz_axis": "along b (towards a neighbouring O)", "isotope": "17O", "quadrupole_coupling_size_MHz": 7.97, "highest_NQR_line_MHz": 2.35}, "F1": {"Vzz_1e21_V_per_m2": -9.26, "asymmetry": 0.39}, "F2": {"Vzz_1e21_V_per_m2": -10.6, "asymmetry": 0.72}}}, "structure": {"cell": {"a": 2.933, "b": 4.375, "c": 7.391, "alpha": 105.82, "beta": 92.81, "gamma": 91.88}, "sites": [["Cr", "1a", 0, 0, 0], ["O", "2i", 0.5069, 0.6381, 0.5035], ["F", "2i", -0.0191, 0.1361, 0.7988], ["F", "2i", 0.4838, 0.7272, 0.8997]], "relaxed_in": "r²SCAN+rVV10", "starting_structure": "a calculated one from the Alexandria database"}, "ground_state": {"method": "r²SCAN+rVV10", "program": "dft", "energy_above_hull_meV_per_atom": 63, "magnetic_order": "antiferromagnetic"}, "notes_on_the_results": {"notes": ["By Löwdin's projections, O's p orbital along the axis of Vzz holds 1.17 electrons, and the two across it 1.46 each on average. These counts move charge from anions to cations, so they compare only between sites with like neighbours, and to about 0.03 electron. In our tests such counts followed large changes of a gradient, but not always those of about 10%.", "The remaining notes are on the crystal's structure and ground state.", "The crystal's relaxation moved far from the starting structure.", "Another structure of this formula, one from Alexandria in space group P-1 too but with its atoms arranged differently, lies 5 meV per atom below the crystal."]}, "run_times": {"this_property": ["r²SCAN+rVV10 single point with electric field gradients (14 atoms, 640 k-points, spin-polarised): 2.0 min on 16 vCPUs (AMD EPYC).", "r²SCAN+rVV10 single point (14 atoms, 640 k-points, spin-polarised): 2.5 min on 16 vCPUs (AMD EPYC).", "Together these used 74 vCPU-minutes."]}}